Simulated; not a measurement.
{"material": "R32 Ni₃S₂(01-12) on Fm-3m ZrC(100)", "family": "joints between two conductors", "design": {"substrate": "ZrC", "film": "Ni3S2", "fit": 1}, "method": "One abrupt interface between two stoichiometric slabs in vacuum, at 0 K, with the film strained to the substrate. Indices are on the axes of each space group's standard setting. Each crystal was relaxed beforehand in r²SCAN+rVV10 in VASP. The learned potential PET-MAD ranked its faces and endings, and with D3 chose the arrangement, and but for magnetic metals and some other magnets set the film's thinning and inner displacements and each slab's far face, which DFT holds as they are. r²SCAN+rVV10 in our DFT code (PAW, 480 eV, dipole correction) relaxed up to 6 Å on each side of the interface, and the same atoms of each slab alone, for up to three pairs of endings. The values are those of the pair with the highest work of separation less the cost of its two cuts, which is the potential's less what the bare slabs gain in DFT.", "check_against_measurements": {"summary": "The works were compared with published values for 30 pairs. The 6 pairs of solid elements, whose values rest on estimated surface energies, were 0.27 J/m² off (root mean square), but the 24 of a metal on a carbide, nitride or boride, mostly measured as liquid drops and then raised by 28% (the median by which the solid metals' calculated surface energies exceed their liquids' measured surface tensions), were 1.3 J/m² too high on average, and their differences hardly beat predicting none (1.15 against 1.26 J/m²). The work functions of 41 faces, nearly all of elements, were 0.31 eV off, and 0.11 eV too low on average. Works between other compounds, and the distance, are unchecked. About a fifth of the library was added after this comparison: most of its magnets, ordered alloys and semimetals, every crystal of over 24 atoms, and those with Pr, Nd or a noble gas.", "properties": {"work of separation": {"bar": "missed, with an error in a change of 1.18 J/m², against a bar of 0.45 and 1.44 for predicting no change", "least_change_taken_as_resolved": "1.45 J/m²"}, "contact potential": {"bar": "missed, with an error in a change of 0.41 eV, against a bar of 0.30 and 0.82 for predicting no change", "least_change_taken_as_resolved": "0.45 eV"}}}, "warnings": ["Nothing tests how far the two crystals would react in time, or whether this interface could be grown. Other faces, endings or oxygen contents can give very different values."], "caution": "Some of these results are doubtful; see the notes after them.", "substrate": {"formula": "ZrC", "space_group": "Fm-3m", "lattice_lengths_A": [4.705, 4.705, 4.705], "face": "(100)", "cells_in_the_ending": 1, "outer_planes_before_relaxing": "ZrC, ZrC at 2.4 Å", "on_the_relaxed_bare_face": "each element's outermost atom lies at a depth of 0.0 Å for C and 0.1 Å for Zr", "bare_work_function_eV": 4.11}, "film": {"formula": "Ni3S2", "space_group": "R32", "lattice_lengths_A": [5.659, 5.659, 7.032], "face": "(01-12)", "cells_in_the_ending": 1, "outer_planes_before_relaxing": "Ni, Ni at 0.7 Å, S₂ at 1.4 Å, Ni at 2.1 Å", "on_the_relaxed_bare_face": "each element's outermost atom lies at a depth of 0.0 Å for S and 0.5 Å for Ni", "note": "The lattice lengths are the unstrained crystal's, and the bare levels the strained film's.", "bare_work_function_eV": 4.95}, "fit": "3 cells of Ni₃S₂(01-12) on 6 of ZrC(100), with [2-201] along [011], in 66.4 Å² and 135 atoms; the film is strained by +1.5% and −4.2% in the plane and +1.5% along its normal", "values": {"work_of_separation_J_per_m2": 2.94, "shortest_distance_across_A": 1.83, "contact_potential_eV": 0.85}, "standard_errors": {}, "definitions": {"work_of_separation_J_per_m2": "The energy to part the interface into two relaxed slabs, with the film still strained.", "shortest_distance_across_A": "The shortest distance between an atom of the substrate and one of the film.", "contact_potential_eV": "The film's work function less the substrate's, on the bare faces that join."}, "search": ["the learned potential PET-MAD, with D3's dispersion, relaxed 30 placings of 3 pairs of endings, and has a work of separation of 3.00 J/m² for this one", "ZrC ends, before relaxing and in one cell of its face, in ZrC, ZrC at 2.4 Å", "Ni₃S₂ ends, before relaxing and in one cell of its face, in Ni, Ni at 0.7 Å, S₂ at 1.4 Å, Ni at 2.1 Å", "Ni₃S₂ is chiral, and the search may have laid it in either hand"], "other_endings": ["in the same DFT with Ni₃S₂ ending in Ni, S₂ at 0.7 Å, Ni at 1.4 Å, Ni at 2.1 Å, which ranks 0.93 J/m² behind: contact potential +1.21 eV and work of separation 1.93 J/m², with a bare work function of 5.32 eV for Ni₃S₂ and Ni–C nearest across (its joined cell's furthest atom, of Ni, moved 0.80 Å)", "in the same DFT with Ni₃S₂ ending in S, Ni at 0.7 Å, Ni at 1.4 Å, Ni at 2.1 Å (the cut goes through a plane of S₂, and leaves it partly filled, with S), which ranks 0.99 J/m² behind: contact potential +0.97 eV and work of separation 1.88 J/m², with a bare work function of 5.07 eV for Ni₃S₂ and S–C nearest across (its joined cell's furthest atom, of S, moved 2.51 Å; less sure, for a rearranged joined cell and the start of a reaction or of mixing)"], "bonding": "shortest distance across 1.83 Å (Ni–C, the film's atom first); contacts within 1.17 times their covalent radii and 0.7 Å of both atoms' shortest: Ni–C 9.0 per nm² at 1.83–1.94 Å, S–Zr 6.0 per nm² at 2.84–3.22 Å", "structure": {"cell_A": [[6.654, 0.0, 0.0], [0.0, 9.982, 0.0], [0.0, 0.0, 38.4]], "symbols": "Zr C Zr C Zr C Zr C Zr C Zr C Zr C Zr C Zr C Zr C Zr C Zr C Zr C Zr C Zr C Zr C Zr C Zr C Zr C Zr C Zr C Zr C Zr C Zr C Zr C Zr C Zr C Zr C Zr C Zr C Ni S S Ni Ni Ni S S Ni Ni Ni S S Ni Ni Ni S S Ni Ni Ni S S Ni Ni Ni S S Ni Ni Ni S S Ni Ni Ni S S Ni Ni Ni S S Ni Ni Ni S S Ni Ni Ni S S Ni Ni Ni S S Ni Ni Ni S S Ni Ni Ni S S Ni Ni Ni S S Ni Ni", "substrate_atoms": 60, "positions_from_the_learned_potential_A": [[6.65, 9.98, 7.09], [1.66, 1.66, 7.01], [1.66, 1.66, 9.38], [6.65, 9.98, 9.34], [0.0, 0.0, 11.7], [1.66, 1.66, 11.7], [1.68, 1.66, 14.03], [6.65, 9.98, 14.06], [6.65, 9.98, 16.3], [1.68, 1.66, 16.28], [6.65, 3.33, 7.09], [1.66, 4.99, 7.01], [1.66, 4.99, 9.38], [6.65, 3.33, 9.34], [0.0, 3.33, 11.7], [1.66, 4.99, 11.7], [1.67, 5.0, 14.05], [0.0, 3.33, 14.02], [0.03, 3.32, 16.27], [1.67, 4.98, 16.31], [6.65, 6.65, 7.09], [1.66, 8.31, 7.01], [1.66, 8.32, 9.38], [6.65, 6.65, 9.34], [0.0, 6.65, 11.7], [1.66, 8.32, 11.7], [1.67, 8.31, 14.05], [6.65, 6.65, 14.07], [6.62, 6.65, 16.34], [1.65, 8.32, 16.33], [3.32, 9.98, 7.09], [4.99, 1.66, 7.01], [4.99, 1.66, 9.38], [3.32, 9.98, 9.34], [3.33, 0.0, 11.7], [4.99, 1.66, 11.7], [4.99, 1.67, 14.05], [3.33, 9.98, 14.08], [3.34, 0.01, 16.37], [5.0, 1.68, 16.37], [3.32, 3.33, 7.09], [4.99, 4.99, 7.01], [4.99, 4.99, 9.38], [3.32, 3.33, 9.34], [3.33, 3.33, 11.7], [4.99, 4.99, 11.7], [4.99, 4.99, 14.06], [3.34, 3.32, 14.08], [3.36, 3.32, 16.38], [5.0, 4.99, 16.36], [3.32, 6.65, 7.09], [4.99, 8.31, 7.01], [4.99, 8.32, 9.38], [3.32, 6.65, 9.34], [3.33, 6.65, 11.7], [4.99, 8.32, 11.7], [4.98, 8.31, 14.05], [3.32, 6.65, 14.09], [3.29, 6.63, 16.41], [4.97, 8.3, 16.3], [4.4, 5.82, 31.39], [6.02, 7.1, 31.1], [0.41, 3.55, 30.86], [0.84, 5.7, 30.31], [3.11, 5.18, 29.46], [6.43, 3.99, 28.78], [3.65, 8.57, 28.06], [4.76, 5.19, 27.98], [5.26, 7.26, 27.32], [5.35, 3.5, 26.59], [4.2, 5.59, 25.85], [5.85, 6.86, 25.15], [2.54, 6.82, 25.1], [0.81, 5.56, 24.43], [3.11, 5.13, 23.68], [6.39, 3.88, 22.91], [3.61, 8.48, 22.26], [4.74, 5.12, 22.21], [5.22, 7.19, 21.51], [5.36, 3.38, 20.63], [4.05, 5.52, 20.09], [5.71, 6.7, 19.36], [2.36, 6.57, 19.22], [5.41, 4.68, 18.24], [1.42, 4.93, 18.17], [6.62, 9.15, 31.39], [1.59, 0.44, 31.1], [2.63, 6.88, 30.86], [3.06, 9.03, 30.31], [5.33, 8.5, 29.46], [2.0, 7.32, 28.78], [5.86, 1.91, 28.06], [0.32, 8.51, 27.98], [0.82, 0.6, 27.32], [0.92, 6.83, 26.59], [6.42, 8.92, 25.85], [1.41, 0.21, 25.15], [4.75, 0.16, 25.1], [3.03, 8.89, 24.43], [5.33, 8.46, 23.68], [1.95, 7.21, 22.93], [5.86, 1.83, 22.23], [0.29, 8.42, 22.2], [0.87, 0.52, 21.57], [0.82, 6.71, 20.73], [6.44, 8.86, 20.08], [1.53, 0.06, 19.51], [4.81, 0.13, 19.34], [1.72, 8.36, 18.21], [5.08, 8.37, 18.14], [2.18, 2.49, 31.39], [3.8, 3.77, 31.1], [4.84, 0.23, 30.86], [5.28, 2.37, 30.31], [0.89, 1.85, 29.46], [4.22, 0.66, 28.78], [1.43, 5.24, 28.06], [2.54, 1.86, 27.98], [3.04, 3.93, 27.32], [3.14, 0.17, 26.59], [1.98, 2.26, 25.85], [3.63, 3.53, 25.15], [0.32, 3.49, 25.1], [5.25, 2.23, 24.43], [0.89, 1.8, 23.68], [4.21, 0.57, 22.97], [1.41, 5.14, 22.24], [2.57, 1.83, 22.29], [3.09, 3.86, 21.58], [3.2, 0.12, 20.82], [2.06, 2.24, 20.21], [3.66, 3.44, 19.27], [0.36, 3.29, 19.16], [5.2, 2.03, 18.3], [1.31, 1.62, 18.08]], "relaxed_positions_A": [[6.65, 9.98, 7.09], [1.66, 1.66, 7.01], [1.66, 1.66, 9.38], [6.65, 9.98, 9.34], [0.0, 0.0, 11.7], [1.66, 1.66, 11.7], [1.68, 1.66, 14.04], [6.65, 9.98, 14.07], [6.65, 9.97, 16.33], [1.68, 1.67, 16.29], [6.65, 3.33, 7.09], [1.66, 4.99, 7.01], [1.66, 4.99, 9.38], [6.65, 3.33, 9.34], [0.0, 3.33, 11.7], [1.66, 4.99, 11.7], [1.67, 4.99, 14.05], [0.0, 3.33, 14.03], [0.02, 3.33, 16.31], [1.67, 4.99, 16.35], [6.65, 6.65, 7.09], [1.66, 8.31, 7.01], [1.66, 8.32, 9.38], [6.65, 6.65, 9.34], [0.0, 6.65, 11.7], [1.66, 8.32, 11.7], [1.67, 8.31, 14.06], [6.65, 6.66, 14.06], [6.63, 6.66, 16.33], [1.65, 8.32, 16.35], [3.32, 9.98, 7.09], [4.99, 1.66, 7.01], [4.99, 1.66, 9.38], [3.32, 9.98, 9.34], [3.33, 0.0, 11.7], [4.99, 1.66, 11.7], [4.99, 1.67, 14.05], [3.33, 9.98, 14.08], [3.34, 0.02, 16.39], [5.0, 1.68, 16.38], [3.32, 3.33, 7.09], [4.99, 4.99, 7.01], [4.99, 4.99, 9.38], [3.32, 3.33, 9.34], [3.33, 3.33, 11.7], [4.99, 4.99, 11.7], [4.98, 4.99, 14.05], [3.34, 3.33, 14.07], [3.35, 3.33, 16.4], [4.99, 4.99, 16.34], [3.32, 6.65, 7.09], [4.99, 8.31, 7.01], [4.99, 8.32, 9.38], [3.32, 6.65, 9.34], [3.33, 6.65, 11.7], [4.99, 8.32, 11.7], [4.98, 8.31, 14.05], [3.32, 6.65, 14.08], [3.3, 6.64, 16.41], [4.98, 8.31, 16.31], [4.41, 5.77, 31.45], [6.03, 7.04, 31.16], [0.41, 3.5, 30.91], [0.85, 5.64, 30.37], [3.12, 5.12, 29.52], [6.44, 3.93, 28.84], [3.65, 8.51, 28.12], [4.77, 5.13, 28.04], [5.27, 7.2, 27.37], [5.36, 3.45, 26.65], [4.21, 5.54, 25.91], [5.86, 6.8, 25.21], [2.54, 6.76, 25.16], [0.82, 5.5, 24.49], [3.12, 5.08, 23.74], [6.4, 3.83, 22.98], [3.63, 8.44, 22.31], [4.76, 5.07, 22.28], [5.26, 7.13, 21.59], [5.38, 3.33, 20.73], [4.1, 5.44, 20.17], [5.74, 6.68, 19.43], [2.44, 6.57, 19.28], [5.36, 4.87, 18.18], [1.4, 4.99, 18.22], [6.63, 9.09, 31.45], [1.59, 0.39, 31.16], [2.63, 6.82, 30.91], [3.07, 8.97, 30.37], [5.34, 8.45, 29.52], [2.01, 7.26, 28.84], [5.87, 1.86, 28.12], [0.33, 8.46, 28.04], [0.83, 0.55, 27.37], [0.92, 6.77, 26.65], [6.43, 8.86, 25.91], [1.42, 0.15, 25.21], [4.76, 0.11, 25.16], [3.04, 8.83, 24.49], [5.34, 8.4, 23.74], [1.97, 7.15, 22.99], [5.86, 1.78, 22.28], [0.31, 8.38, 22.25], [0.85, 0.48, 21.62], [0.86, 6.66, 20.76], [6.45, 8.79, 20.08], [1.52, 0.07, 19.56], [4.8, 0.08, 19.4], [1.75, 8.36, 18.22], [5.03, 8.32, 18.16], [2.19, 2.44, 31.45], [3.81, 3.72, 31.16], [4.85, 0.17, 30.91], [5.29, 2.32, 30.37], [0.9, 1.79, 29.52], [4.22, 0.61, 28.84], [1.43, 5.19, 28.12], [2.55, 1.8, 28.04], [3.05, 3.87, 27.37], [3.14, 0.12, 26.65], [1.99, 2.21, 25.91], [3.64, 3.48, 25.21], [0.32, 3.44, 25.16], [5.26, 2.18, 24.49], [0.9, 1.75, 23.74], [4.22, 0.52, 23.04], [1.4, 5.1, 22.29], [2.56, 1.77, 22.34], [3.09, 3.8, 21.66], [3.2, 0.08, 20.89], [2.02, 2.2, 20.26], [3.66, 3.4, 19.36], [0.32, 3.27, 19.13], [5.17, 1.94, 18.3], [1.37, 1.59, 18.09]], "largest_force_eV_per_A": 0.075}, "notes_on_the_results": {"warnings": ["The joined cell has rearranged, moving an atom of Ni in Ni₃S₂ by 2.2 Å, and another search could end elsewhere.", "Alone, the slab of Ni₃S₂ has rearranged, moving an atom of Ni by 1.6 Å. Its bare levels are that slab's, and the work is measured against it."]}, "run_times": ["structure search with the learned potential PET-MAD and D3 (135 atoms): 617 s on 16 vCPUs (AMD EPYC).", "r²SCAN+rVV10 relaxation of a slab in our DFT code, 7 runs (60 to 135 atoms): 36 to 1,492 s each on 16 vCPUs (AMD EPYC, Intel Xeon).", "r²SCAN+rVV10 single point of a slab in our DFT code, 7 runs (60 to 135 atoms): 35 to 745 s each on 16 vCPUs (AMD EPYC, Intel Xeon)."]}